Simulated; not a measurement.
{"formula": "Ga3AlP4", "space_group": "P-43m", "property": "a dopant's or impurity's charge states, levels and formation energy", "of": {"defect": "Ni on Al's site"}, "series": ["Guests on Al's site in Ga3AlP4 (P-43m)", "Ni on Al's site in different crystals"], "results": {"r²SCAN": {"method": {"name": "r²SCAN supercell at one k-point, searched from several starting structures in PBEsol, corrected for its size, and set against HSE06's band edges, with the energies of the states that are stable or nearly so from a larger supercell of 96 atoms", "program": "VASP 6.6.1 for the supercells and the alignment of the band edges, and our DFT code for the host's permittivities, gap in HSE06 and competing phases, with our own scripts for the search, the relaxations and the size correction", "known_error": "As it's run here, against 45 measured levels of 3d metals on a site (19 in Si or Ge), this method was 0.21 eV off on average, or 17% of the gap (101% at worst), and mostly too high, where guessing mid-gap is 24% off. Any that it didn't find in the gap (8) count as at its edge. That missed our pass mark, since it often mistook the change from one guest to another. As it's run here, 30 levels of 3d metals were 0.19 eV from measured ones on average, or 22% of their mean depth, and mostly too high. Any that it didn't find in the gap (1) count as at its edge. The tests of the method as it's run here weren't blind: the calculation, and our rules for which values count, were refined after results on those cases had been seen, though nothing was fitted to them. With earlier builds and no larger supercell, a blind test passed our mark on 28 levels of Ti to Cu, nearly all in tetrahedral semiconductors, whose depths were 0.18 eV from measured ones on average (21% of the mean depth), though both in gaps of over 3.5 eV were 0.8 eV too high. Formation energies were checked only for 8 interstitial 3d metals in Si, and were 0.43 eV (16%) from measured ones on average, and mostly too low.", "formation_energies": "They are VASP's, all lowered by 0.04 eV, which is our DFT code's difference from it on single points at a charge of −1, each with its own elements. That is because VASP's PAW files here are lighter."}, "values": {"host_band_gap_in_HSE06_eV": 2.29, "stable_charges": [0, -1, -2], "transition_levels": [{"charges": "0/-1", "above_valence_band_eV": 0.9, "below_conduction_band_eV": 1.38}, {"charges": "-1/-2", "above_valence_band_eV": 1.62, "below_conduction_band_eV": 0.67}], "formation_energy_with_fermi_level_at_valence_band_top_eV": {"0": 1.67, "-1": 2.57, "-2": 4.19, "-3": 6.52}, "formation_energy_with_fermi_level_in_mid_gap_eV": 1.42, "growth_for_these_energies": {"favours_the_defect": "most", "chemical_potentials_from_elements_at_0_K_eV": {"Ni": -0.66, "Al": -1.19}, "in_equilibrium_with": ["solid NiP₂ from the Materials Project", "solid Ni₅P₄ from the Materials Project", "solid AlP from the Materials Project"]}, "unpaired_electrons": {"0": 3, "-1": 2, "-2": 1}, "capture_of_a_carrier": {"charge_before": 0, "captures": "electron", "zero_phonon_line_eV": 1.39, "relaxation_energy_eV": 0.19, "mean_phonon_energy_meV": 29, "huang_rhys_factor": 6.8, "classical_barrier_to_nonradiative_capture_eV": 1.82, "emission_peak_if_radiative_eV": 1.19, "emission_width_at_300_K_eV": 0.25}}, "bader_charges": {"method": "Bader's partition of r²SCAN's density in our DFT code, on VASP's structures and spins, in units of e. They are usually much smaller than formal charges.", "by_the_cell's_charge": {"0": {"guest": 0.45, "atom_that_it_replaces": 2.21, "nearest_neighbours": [{"element": "P", "count": 4, "mean_charge": -0.79, "in_the_perfect_crystal": -1.24}]}, "−1": {"guest": 0.42, "atom_that_it_replaces": 2.21, "nearest_neighbours": [{"element": "P", "count": 4, "mean_charge": -0.84, "in_the_perfect_crystal": -1.24}]}, "−2": {"guest": 0.24, "atom_that_it_replaces": 2.21, "nearest_neighbours": [{"element": "P", "count": 4, "mean_charge": -0.84, "in_the_perfect_crystal": -1.24}]}}}, "second_code": {"method": "Our DFT code repeated the stable states in r²SCAN as single points on VASP's structures and spins, with its own PAW files and its own energies of the elements. It then searched each for a lower electronic state, with the spin free and the atoms held. The structures, the band edges, any change in a larger supercell and any hydrogen-like estimate are taken from the first calculation, so those aren't checked.", "levels_above_valence_band": {"(0/−1)": {"VASP_eV": 0.9, "dft_eV": 0.89, "difference_as_percent_of_the_gap": -0.6}, "(−1/−2)": {"VASP_eV": 1.62, "dft_eV": 1.62, "difference_as_percent_of_the_gap": 0.1}}, "formation_energy_from_the_elements_in_mid_gap": {"VASP_eV": 1.99, "dft_eV": 1.96, "difference_as_percent": -1.9}, "search_by_charge": {"0": "It found no state more than 0.05 eV lower.", "−1": "It found no state more than 0.05 eV lower.", "−2": "It found no state more than 0.05 eV lower."}}}, "HSE06": {"method": {"name": "HSE06 supercell at one k-point, with the atoms relaxed from where r²SCAN left them after a search in PBEsol, and also from where the other hybrid did, and corrected for its size, with r²SCAN's changes of energy in a larger supercell of 96 atoms", "program": "Our DFT code, after the semilocal runs in VASP 6.6.1, with our own scripts for the search, the relaxations and the size correction", "known_error": "As it's run here, against 45 measured levels of 3d metals on a site (19 in Si or Ge), this method was 0.18 eV off on average, or 16% of the gap (101% at worst), where guessing mid-gap is 24% off. Any that it didn't find in the gap (7) count as at its edge. That missed our pass mark, since it often mistook the change from one guest to another. As it's run here, 30 levels of 3d metals were 0.18 eV from measured ones on average, or 21% of their mean depth. Any that it didn't find in the gap (5) count as at its edge. The tests of the method as it's run here weren't blind: the calculation, and our rules for which values count, were refined after results on those cases had been seen, though nothing was fitted to them."}, "values": {"host_band_gap_eV": 2.29, "stable_charges": [0, -1, -2], "transition_levels": [{"charges": "0/-1", "above_valence_band_eV": 0.55, "below_conduction_band_eV": 1.74}, {"charges": "-1/-2", "above_valence_band_eV": 1.68, "below_conduction_band_eV": 0.6}], "capture_of_a_carrier": {"charge_before": -2, "captures": "hole", "zero_phonon_line_eV": 1.68, "relaxation_energy_eV": 0.17, "mean_phonon_energy_meV": 29, "huang_rhys_factor": 6.0, "classical_barrier_to_nonradiative_capture_eV": 3.26, "emission_peak_if_radiative_eV": 1.51, "emission_width_at_300_K_eV": 0.24}}}, "DD-RSH-CAM": {"method": {"name": "DD-RSH-CAM supercell at one k-point, with the atoms relaxed from where r²SCAN left them after a search in PBEsol, and also from where the other hybrid did, and corrected for its size, with r²SCAN's changes of energy in a larger supercell of 96 atoms", "program": "Our DFT code, after the semilocal runs in VASP 6.6.1, with our own scripts for the search, the relaxations and the size correction", "known_error": "As it's run here, against 42 measured levels of 3d metals on a site (19 in Si or Ge), this method was 0.23 eV off on average, or 19% of the gap (89% at worst), where guessing mid-gap is 24% off. Any that it didn't find in the gap (7) count as at its edge. That missed our pass mark, since it often mistook the change from one guest to another. It gave no value for 3 more. As it's run here, 27 levels of 3d metals were 0.44 eV from measured ones on average, or 51% of their mean depth. We count that as a miss. Any that it didn't find in the gap (7) count as at its edge. It gave no value for 3 more, which may be the harder ones. The tests of the method as it's run here weren't blind: the calculation, and our rules for which values count, were refined after results on those cases had been seen, though nothing was fitted to them."}, "values": {"host_band_gap_eV": 2.37, "stable_charges": [0, -1], "transition_levels": [{"charges": "0/-1", "above_valence_band_eV": 0.25, "below_conduction_band_eV": 2.13}]}}}, "formation_energy_from_the_elements_in_mid_gap": {"about": "The guest comes from its element at 0 K, and any atom that it replaces returns to its own, so no compound limits their chemical potentials. The Fermi level is in the middle of HSE06's gap, and each method has its own lowest charge there. The elements have r²SCAN's structures and magnetic orders in each method, but for weak moments and moves worth under 0.05 eV, and any change that r²SCAN found in a larger supercell is added in each. Unless it's noted otherwise, the r²SCAN and rev-vdW-DF2 values are VASP's, shifted by our DFT code's difference from it on single points in r²SCAN. The HSE06 value comes from the same code and supercells as its levels, with no dispersion forces. The rev-vdW-DF2 value comes from single points in VASP on r²SCAN's structures and spins, at each charge within 0.5 eV of the lowest in r²SCAN. HSE06's and rev-vdW-DF2's formation energies haven't been checked against measurements. HSE06's value rests on elemental Ni, and a hybrid is poorly suited to a magnetic metal.", "r²SCAN": {"program": "VASP, shifted towards our DFT code", "charge": -1, "energy_eV": 1.96}, "HSE06": {"program": "our DFT code", "charge": -1, "energy_eV": 1.55, "by_charge_with_fermi_level_at_valence_band_top_eV": {"0": 2.14, "−1": 2.69, "−2": 4.37}}, "rev-vdW-DF2": {"program": "VASP, shifted towards our DFT code", "charge": -1, "energy_eV": 2.0}, "agreement": {"on_the_sign": "they agree", "spread_eV": 0.45, "spread_as_percent_of_the_mean_size": 25}}, "explaining_quantities": {"about": "These are for the first supercell, and the charges that came out stable, except those whose energy is only an estimate. Each functional relaxes from the last one's structure, and stops once it's predicted to gain under 8 meV more (16 in r²SCAN, after its first step), so distances may be a few hundredths of an Å off its own minimum, or still the last one's. One k-point can split bonds that should be equal, by as much as 6% for a soft centre in a narrow gap, and so a splitting of that size doesn't show a real distortion. A guest's move off its site may be false too. Orbitals are Kohn–Sham ones at the supercell's one k-point, which misses the band edges, and count from that functional's own valence-band top with no correction for the cell's charge, so they aren't transition levels. The nearest atoms needn't all be bonded.", "host_band_edges_on_r²SCAN's_structure_with_the_mean_potentials_aligned": {"r²SCAN": {"valence_band_top_eV": 0.0, "conduction_band_bottom_eV": 1.89}, "HSE06": {"valence_band_top_eV": -0.26, "conduction_band_bottom_eV": 2.03}}, "host_static_permittivity_in_r²SCAN_principal_values": [10.9, 10.9, 10.9], "r²SCAN": {"moments_and_shares": "within VASP's atomic spheres", "nearest_atoms_of_the_replaced_atom_Å": {"P": [2.36, 2.36, 2.36, 2.36]}, "by_charge": {"0": {"nearest_atoms_Å": {"P": [2.26, 2.26, 2.26, 2.26]}, "guest_off_its_site_Å": 0.01, "largest_move_of_a_host_atom_Å": 0.11, "the_cell's_moment_μB": 3, "moment_on_the_guest_μB": 1.3, "highest_filled_orbital": {"eV": -0.28, "percent_on_the_guest": 22}, "lowest_empty_orbital": {"eV": 0.5, "percent_on_the_guest": 59}}, "-1": {"nearest_atoms_Å": {"P": [2.24, 2.24, 2.27, 2.27]}, "guest_off_its_site_Å": 0.14, "largest_move_of_a_host_atom_Å": 0.18, "the_cell's_moment_μB": 2, "moment_on_the_guest_μB": 1.15, "highest_filled_orbital": {"eV": 0.25, "percent_on_the_guest": 51}, "lowest_empty_orbital": {"eV": 1.09, "percent_on_the_guest": 68}}, "-2": {"nearest_atoms_Å": {"P": [2.22, 2.22, 2.22, 2.22]}, "guest_off_its_site_Å": 0.02, "largest_move_of_a_host_atom_Å": 0.17, "the_cell's_moment_μB": 1, "moment_on_the_guest_μB": 0.68, "highest_filled_orbital": {"eV": 0.94, "percent_on_the_guest": 67}, "lowest_empty_orbital": {"eV": 1.52, "percent_on_the_guest": 72}}}}, "HSE06": {"moments_and_shares": "Hirshfeld's and Voronoi's, in our DFT code", "nearest_atoms_of_the_replaced_atom_Å": {"P": [2.36, 2.36, 2.36, 2.36]}, "by_charge": {"0": {"nearest_atoms_Å": {"P": [2.28, 2.28, 2.28, 2.28]}, "guest_off_its_site_Å": 0.01, "largest_move_of_a_host_atom_Å": 0.09, "the_cell's_moment_μB": 3, "moment_on_the_guest_μB": 1.56, "highest_filled_orbital": {"eV": -0.46, "percent_on_the_guest": 7}, "lowest_empty_orbital": {"eV": 1.05, "percent_on_the_guest": 43}}, "-1": {"nearest_atoms_Å": {"P": [2.3, 2.3, 2.33, 2.33]}, "guest_off_its_site_Å": 0.13, "largest_move_of_a_host_atom_Å": 0.11, "the_cell's_moment_μB": 2, "moment_on_the_guest_μB": 1.49, "highest_filled_orbital": {"eV": -0.17, "percent_on_the_guest": 18}, "lowest_empty_orbital": {"eV": 2.05, "percent_on_the_guest": 58}}, "-2": {"nearest_atoms_Å": {"P": [2.27, 2.28, 2.28, 2.28]}, "guest_off_its_site_Å": 0.02, "largest_move_of_a_host_atom_Å": 0.11, "the_cell's_moment_μB": 1, "moment_on_the_guest_μB": 0.89, "highest_filled_orbital": {"eV": 0.65, "percent_on_the_guest": 44}, "lowest_empty_orbital": {"eV": 2.67, "percent_on_the_guest": 1}}}}, "DD-RSH-CAM": {"moments_and_shares": "Hirshfeld's and Voronoi's, in our DFT code", "nearest_atoms_of_the_replaced_atom_Å": {"P": [2.35, 2.35, 2.35, 2.35]}, "by_charge": {"0": {"nearest_atoms_Å": {"P": [2.36, 2.36, 2.37, 2.44]}, "guest_off_its_site_Å": 0.07, "largest_move_of_a_host_atom_Å": 0.15, "the_cell's_moment_μB": 3, "moment_on_the_guest_μB": 1.93, "highest_filled_orbital": {"eV": -0.49, "percent_on_the_guest": 5}, "lowest_empty_orbital": {"eV": 0.25, "percent_on_the_guest": 10}}, "-1": {"nearest_atoms_Å": {"P": [2.36, 2.36, 2.38, 2.38]}, "guest_off_its_site_Å": 0.1, "largest_move_of_a_host_atom_Å": 0.07, "the_cell's_moment_μB": 2, "moment_on_the_guest_μB": 1.84, "highest_filled_orbital": {"eV": -0.36, "percent_on_the_guest": 6}, "lowest_empty_orbital": {"eV": 2.72, "percent_on_the_guest": 4}}}}}, "structure": {"host": {"relaxed_in": "r²SCAN", "relaxed_by": "our DFT code", "cell": {"a": 5.459}, "sites": [["Ga", "3c", 0, 0.5, 0.5], ["Al", "1a", 0, 0, 0], ["P", "4e", 0.25, 0.25, 0.25]], "starting_structure": "an ordered model of a disordered alloy, made by putting other elements into a structure from the Materials Project or the Crystallography Open Database and relaxing it with the learned potential PET-OMat"}, "defect_in_r²SCAN": {"supercell_vectors_Å": [[-5.459, -5.459, 5.459], [-5.459, 5.459, 5.459], [-5.459, 0.0, -10.919]], "the_16_nearest_atoms_from_the_guest_by_charge_Å": {"0": [["P", 1.31, 1.31, 1.3], ["P", 1.31, -1.3, -1.31], ["P", -1.3, 1.31, -1.31], ["P", -1.31, -1.31, 1.3], ["Ga", 0.01, -2.71, 2.7], ["Ga", 2.71, -0.01, 2.7], ["Ga", -0.01, 2.71, 2.71], ["Ga", -2.71, 2.71, 0.0], ["Ga", -2.7, -2.71, -0.01], ["Ga", -2.7, -0.01, -2.71], ["Ga", 0.0, -2.71, -2.71], ["Ga", -2.71, 0.0, 2.71], ["Ga", 2.71, -2.71, 0.0], ["Ga", 0.02, 2.71, -2.72], ["Ga", 2.72, 2.71, -0.01], ["Ga", 2.72, 0.0, -2.72]], "-1": [["P", 1.36, -1.15, -1.35], ["P", -1.37, -1.14, 1.36], ["P", -1.28, 1.4, -1.25], ["P", 1.26, 1.4, 1.27], ["Ga", 0.02, -2.56, -2.69], ["Ga", -0.03, -2.56, 2.71], ["Ga", 2.71, -2.56, -0.02], ["Ga", -2.72, -2.56, 0.04], ["Ga", -2.7, 0.15, -2.67], ["Ga", 2.68, 0.15, 2.69], ["Ga", -0.02, 2.81, -2.67], ["Ga", 2.74, 0.11, -2.74], ["Ga", 2.68, 2.81, 0.02], ["Ga", 0.01, 2.81, 2.69], ["Ga", -2.75, 0.12, 2.76], ["Ga", -2.7, 2.81, 0.0]], "-2": [["P", 1.29, -1.25, -1.3], ["P", -1.31, -1.23, 1.3], ["P", 1.29, 1.24, 1.32], ["P", -1.31, 1.23, -1.3], ["Ga", 2.66, 2.66, 0.04], ["Ga", -0.04, 2.66, -2.67], ["Ga", -2.69, 2.66, -0.04], ["Ga", 2.68, -2.67, -0.05], ["Ga", 0.02, 2.66, 2.69], ["Ga", -0.06, -2.66, 2.69], ["Ga", 0.04, -2.67, -2.7], ["Ga", -2.7, -2.67, 0.05], ["Ga", 2.7, 0.04, 2.72], ["Ga", 2.71, -0.06, -2.72], ["Ga", -2.72, 0.04, -2.71], ["Ga", -2.73, -0.06, 2.72]]}}}, "notes": {"on all the methods": ["Charges from +3 to −3 were calculated, in a supercell of 48 atoms whose images lie 9.5 Å apart. There, at one mean-value k-point, away from Γ, VASP relaxed 56 defect structures with PBEsol, and then, with r²SCAN, the best at each charge that the defect held. A relaxation stops, often at its first step in the second functional, once it is predicted to gain under 4 meV more in the first or 8 meV in the second (16 after its first step), and that gain is counted. One that runs out of steps may have up to 50 meV left. The size correction (after Kumagai and Oba) uses a static permittivity of 10.9. Of the structures in PBEsol, 24 began from random distortions, at charges of +2, +1, 0, −1, −2 and −3. Where PBEsol left other forms near the best there, the lowest few were relaxed in r²SCAN too. That stage found no clearly lower state that is counted.", "Only the nearest neighbours are listed, so longer bonds may be left out.", "Every value leaves out spin–orbit coupling, which in r²SCAN narrows the host's gap by 0.02 eV (1%).", "The host was relaxed with its symmetry kept. On a coarser k-mesh that both codes took, VASP's gap with the supercell's PAW files differs from our DFT code's in HSE06 by +0.000 eV (+0.0%), and in DD-RSH-CAM by +0.007 eV (+0.3%).", "DD-RSH-CAM's share of exact exchange comes from the electronic permittivity in r²SCAN, and wasn't made self-consistent. Fitted to the screening in the random-phase approximation on r²SCAN's bands, its inverse range is 1.25 Å⁻¹.", "The search can still miss a lower structure. In 91 settled defects of a random sample, twelve further random starting structures at each charge that they held lowered the least energy at some Fermi level by over 0.1 eV in 11, in r²SCAN's first supercell. The median of those falls was 0.4 eV (17% of the gap), and the largest 1.9 eV. Counting unstable charges too, 27 of 424 states fell by over 0.1 eV. This record's values include no such further random structures.", "To scale any error here, 0.1 eV is 4.4% of this crystal's gap in HSE06. The tests and other runs of ours that the methods' notes cite mostly used earlier builds of the programs."], "on r²SCAN": ["Aligned by the mean electrostatic potential, HSE06's valence-band top lies 0.26 eV below r²SCAN's, and its conduction-band bottom 0.14 eV above r²SCAN's, whose gap is 1.89 eV with the supercell's settings. Unless it is said below, a deep level stays put while those edges move, so its depth changes by that edge's shift.", "With r²SCAN, VASP also relaxed the states that are stable or nearly so in a larger supercell, of 96 atoms whose images lie 13.4 Å apart, and corrected them likewise. That changed their energies by −0.16 eV at 0, 0.00 eV at −1, −0.11 eV at −2 and −0.06 eV at −3. One more state was run in that cell, but at a charge of +1, a carrier that was held in the first cell didn't stay localised there by our test, which can be too strict, so its energy is less sure. The results include those changes, while the structures and the relaxation that follows a capture are the first cell's. Any other charge takes the change of the nearest one that was repeated. Counting from the valence-band top, the first cell alone gave (0/−1) at 0.74 eV; (−1/−2) at 1.73 eV; (−2/−3) at 2.29 eV. A still larger cell might move (0/−1) and (−1/−2) by up to as much again, either way.", "No positive state was found to be stable in the gap (though the crossing (+1/0) lies only 0.11 eV inside the valence band).", "At a charge of −1, with two unpaired electrons and 73% of the atoms' spin on one Ni, it has 4 P at 2.24 to 2.27 Å, where Al had 4 P at 2.36 Å. At a charge of −2, with one unpaired electron and 80% of the atoms' spin on one Ni, it has 4 P at 2.22 Å, where Al had 4 P at 2.36 Å. At a charge of 0, with three unpaired electrons and 60% of the atoms' spin on one Ni, it has 4 P at 2.26 Å, where Al had 4 P at 2.36 Å.", "These energies put the crystal 3 meV per atom above its competing phases of other formulas, which is within the functional's error, so it is taken as level with them, which narrows the chemical potentials' range or fixes them.", "At a charge of 0 the defect can capture an electron from the conduction-band bottom, which frees 1.39 eV. The atoms then move, by 2.0 amu^½ Å in mass-weighted distance, and give 0.19 eV to phonons, so the emission peaks at 1.19 eV. Of that relaxation, 0.04 eV is the correction for the cell's size, mostly for the ions' polarisation beyond it. The motion and its forces are only those within the cell. By the forces that set off that motion, the phonons' mean energy is 29 meV, and so the Huang–Rhys factor is 6.8. That makes the band 0.18 eV wide at half its height in the cold, and 0.25 eV at 300 K. The two states' parabolas cross 1.8 eV up, which is the classical barrier to capture without light. Any error in HSE06's gap passes into these energies. Stiff modes rule the phonons' mean energy, so the Huang–Rhys factor is a lower bound. This isn't the light of a transition within Ni's own d or f shells, which wasn't calculated. In our tests of an earlier version of this method in GaN, emission peaks were 0.15 to 0.9 eV too low, or 4 to 26% of its gap.", "Where Ni has a partly filled d or f shell, its levels are less sure, since r²SCAN misplaces such a shell.", "With the Fermi level at the valence-band top, the formation energy is 2.83 eV at a charge of +3. By these runs that charge is never stable, and in a larger cell the defect may not keep it.", "With the Fermi level less than 0.19 eV below the conduction-band bottom its energy is below zero, so it would form until it had pushed the Fermi level back.", "The size correction reaches 1.6 eV in the first supercell, so the energy at a charge of −3 is less sure.", "The chemical potentials rest on energies at 0 K in r²SCAN, by our DFT code, of the elements, the host and any competing phases, each relaxed within its symmetry and searched for lower magnetic states in small cells. Those phases were picked from lists of known and predicted crystals by earlier calculations and learned potentials' estimates, so one may have been missed. Unmeasured cells that seem to be only the host with a little of the guest weren't counted."], "on HSE06": ["Our DFT code then relaxed the perfect cell and nine of the defect's structures in HSE06, on the same lattice. The perfect cell's atoms hardly moved. The valence-band top and the gap of 2.29 eV are HSE06's by our DFT code for the crystal's own cell, whose atoms were relaxed likewise, but on a k-mesh and with its symmetry kept. That hardly changed the gap.", "At each structure's end our DFT code searched for a lower electronic state, with the net spin free. The atoms were held in that search, so it can miss a state that is lower only once they have moved. For the states that count it found none more than 0.03 eV lower.", "At a charge of 0 the defect was also relaxed from the structure and spin that it has in DD-RSH-CAM, which gave no clearly lower state that it holds tightly.", "With r²SCAN, VASP also relaxed the states that are stable or nearly so in a larger supercell, of 96 atoms whose images lie 13.4 Å apart, and corrected them likewise. That changed their energies by −0.16 eV at 0, 0.00 eV at −1, −0.11 eV at −2 and −0.06 eV at −3. One more state was run in that cell, but at a charge of +1, a carrier that was held in the first cell didn't stay localised there by our test, which can be too strict, so its energy is less sure. HSE06 wasn't run in that cell, and its energies at those charges are given the same changes. A still larger cell might move a level by up to as much again, either way. Any other charge takes the change of the nearest one that was repeated.", "As the Fermi level rises through the gap, the defect's charge goes from 0 to −1, then −2. (0/−1) lies 0.55 eV above the valence-band top and 1.74 eV below the conduction-band bottom. (−1/−2) lies 1.68 eV above the valence-band top and 0.60 eV below the conduction-band bottom. No positive state was found to be stable in the gap (though the crossing (+1/0) lies only 0.40 eV inside the valence band).", "Counting from the valence-band top, the study from r²SCAN's energies, in the same gap, has (0/−1) at 0.90 eV; (−1/−2) at 1.62 eV.", "At a charge of −1, with two unpaired electrons and 74% of the atoms' spin on one Ni, it has 4 P at 2.30 to 2.33 Å, where Al had 4 P at 2.36 Å. At a charge of 0, with three unpaired electrons and 52% of the atoms' spin on one Ni, it has 4 P at 2.28 Å, where Al had 4 P at 2.36 Å. At a charge of −2, with one unpaired electron and 87% of the atoms' spin on one Ni, it has 4 P at 2.28 Å, where Al had 4 P at 2.36 Å.", "The defect's own relaxation in HSE06 gained 0.01 eV at +3, 0.01 eV at +2, 0.02 eV at +1, 0.02 eV at 0, 0.07 eV at −1, 0.07 eV at −2 and 0.01 eV at −3.", "At a charge of −2 the defect can capture a hole from the valence-band top, which frees 1.68 eV. The atoms then move, by 1.8 amu^½ Å in mass-weighted distance, and give 0.17 eV to phonons, so the emission peaks at 1.51 eV. Of that relaxation, 0.04 eV is the correction for the cell's size, mostly for the ions' polarisation beyond it. The motion and its forces are only those within the cell. By the forces that set off that motion, the phonons' mean energy is 29 meV, and so the Huang–Rhys factor is 6.0. That makes the band 0.17 eV wide at half its height in the cold, and 0.24 eV at 300 K. The two states' parabolas cross 3.3 eV up, which is the classical barrier to capture without light. Any error in HSE06's gap passes into these energies. Stiff modes rule the phonons' mean energy, so the Huang–Rhys factor is a lower bound. This isn't the light of a transition within Ni's own d or f shells, which wasn't calculated. This hybrid's light, as it's calculated here, wasn't checked against measurement.", "Where Ni has a partly filled d or f shell, its levels are less sure, since its starting structures and spins come from semilocal functionals, and a hybrid too can misplace such a shell."], "on DD-RSH-CAM": ["Our DFT code then relaxed the perfect cell and ten of the defect's structures in DD-RSH-CAM, on the same lattice. The perfect cell's atoms moved by up to 0.01 Å, which gained 0.01 eV, and the defect's structures were given the same moves beforehand. The valence-band top and the gap of 2.38 eV are DD-RSH-CAM's by our DFT code for the crystal's own cell, whose atoms were relaxed likewise, but on a k-mesh and with its symmetry kept. That widened the gap by 0.01 eV. DD-RSH-CAM's share of exact exchange falls from 100% at short range to 11% at long range, which is the inverse of the crystal's electronic permittivity, and is half way between at 0.4 Å.", "At each structure's end our DFT code searched for a lower electronic state, with the net spin free. The atoms were held in that search, so it can miss a state that is lower only once they have moved. At a charge of +3 it found a state 1.06 eV lower, with a net moment of 0.0 μB, which isn't counted, since a carrier is in a band or a wide orbital there, which gains too much by exchange with itself in so small a cell. At a charge of −3 it found a state 0.74 eV lower, with a net moment of 0.0 μB, which isn't counted, since a carrier is in a band or a wide orbital there, which gains too much by exchange with itself in so small a cell.", "At a charge of +1 the defect was also relaxed from the structure and spin that it has in HSE06, which gave no clearly lower state that it holds tightly. At a charge of 0 the defect was also relaxed from the structure and spin that it has in HSE06, which gave no clearly lower state that it holds tightly.", "With r²SCAN, VASP also relaxed the states that are stable or nearly so in a larger supercell, of 96 atoms whose images lie 13.4 Å apart, and corrected them likewise. That changed their energies by −0.16 eV at 0, 0.00 eV at −1, −0.11 eV at −2 and −0.06 eV at −3. One more state was run in that cell, but at a charge of +1, a carrier that was held in the first cell didn't stay localised there by our test, which can be too strict, so its energy is less sure. DD-RSH-CAM wasn't run in that cell, and its energies at those charges are given the same changes. A still larger cell might move a level by up to as much again, either way. Any other charge takes the change of the nearest one that was repeated.", "No positive state was found to be stable in the gap (though the crossing (+1/0) lies only 0.35 eV inside the valence band).", "Counting from the valence-band top, the study from r²SCAN's energies, in HSE06's gap of 2.3 eV, has (0/−1) at 0.90 eV; (−1/−2) at 1.62 eV. That puts (0/−1) 1.39 eV and (−1/−2) 0.67 eV below HSE06's conduction-band bottom.", "At a charge of −1, with two unpaired electrons and 91% of the atoms' spin on one Ni, it has 4 P at 2.37 Å, where Al had 4 P at 2.35 Å. At a charge of 0, with three unpaired electrons and 64% of the atoms' spin on one Ni, it has 4 P at 2.36 to 2.44 Å, where Al had 4 P at 2.35 Å.", "The defect's own relaxation in DD-RSH-CAM gained 0.01 eV at +3, 0.69 eV at +2, 0.56 eV at +1, 0.37 eV at 0, 0.37 eV at −1, 0.25 eV at −2 and 0.01 eV at −3.", "Of that relaxation, 0.05 eV is the correction for the cell's size, mostly for the ions' polarisation beyond it. The motion and its forces are only those within the cell. By the forces that set off that motion, the phonons' mean energy is 37 meV, and so the Huang–Rhys factor is 3.9. That makes the band 0.17 eV wide at half its height in the cold, and 0.22 eV at 300 K. The two states' parabolas cross 6.9 eV up, which is the classical barrier to capture without light. Any error in DD-RSH-CAM's gap passes into these energies. Stiff modes rule the phonons' mean energy, so the Huang–Rhys factor is a lower bound. This isn't the light of a transition within Ni's own d or f shells, which wasn't calculated. This hybrid's light, as it's calculated here, wasn't checked against measurement.", "Where Ni has a partly filled d or f shell, its levels are less sure, since its starting structures and spins come from semilocal functionals, and a hybrid too can misplace such a shell.", "The search can miss holes that are trapped on separate anions, and the hybrid was given a further start for them only where its notes say so, on one choice of atoms. So a state with several holes may lie lower than any here, by some tenths of an eV or more, which would move or add levels on the valence band's side."]}, "run_times": ["HSE06 single point, with a search for lower states, in our DFT code, 2 runs (48 atoms): 100 to 449 s each on 8 vCPUs (AMD EPYC).", "HSE06 relaxation, with a search for lower states, in our DFT code, 10 runs (48 atoms): 170 to 890 s each on 8 vCPUs (AMD EPYC, Intel Xeon).", "HSE06 band edges of the host in our DFT code, 2 runs (8 atoms): 13 s each on 16 vCPUs (AMD EPYC).", "HSE06 relaxation of the host's own cell in our DFT code (8 atoms): 9 s on 8 vCPUs (AMD EPYC).", "DD-RSH-CAM single point, with a search for lower states, in our DFT code, 2 runs (48 atoms): 170 to 809 s each on 8 vCPUs (Intel Xeon).", "DD-RSH-CAM relaxation, with a search for lower states, in our DFT code, 12 runs (48 atoms): 154 to 4,327 s each on 8 vCPUs (AMD EPYC, Intel Xeon).", "DD-RSH-CAM band edges of the host in our DFT code, 2 runs (8 atoms): 11 s each on 16 vCPUs (AMD EPYC).", "DD-RSH-CAM relaxation of the host's own cell in our DFT code (8 atoms): 35 s on 8 vCPUs (Intel Xeon).", "HSE06 single point of a reference in our DFT code, 2 runs (1 atoms): 7 to 94 s each on 8 vCPUs (AMD EPYC).", "r²SCAN single point, with a search for lower states, in our DFT code, 4 runs (48 atoms): 41 to 290 s each on 8 vCPUs (AMD EPYC, Intel Xeon).", "r²SCAN single point of a reference in our DFT code, 2 runs (1 atoms): 4 s each on 8 vCPUs (AMD EPYC)."]}